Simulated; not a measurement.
{"formula": "PrNi2Ge2", "space_group": "I4/mmm", "property": "plasma frequency and Fermi velocity", "method": {"name": "r²SCAN", "program": "Our DFT code and BoltzTraP2 26.3.1", "known_error": "In our tests on 28 metals, its plasma frequencies missed the measured ones by 13% in the median and were mostly too high, most of all in the magnets Fe and FeSn, at 1.7 and 2.6 times the measured."}, "notes": ["BoltzTraP2 interpolated the bands from 264 irreducible k-points. The sums over the Fermi surface are at 300 K, without spin–orbit coupling. The plasma frequency is Drude's, unscreened. All electrons are taken to have one mean free path λ, which isn't calculated. Correlations that make electrons heavier are left out.", "The remaining notes are on the crystal's structure and ground state.", "Pr is calculated as trivalent, with its 4f electrons held in the core, so their moment and levels are left out. Its PAW file is pslibrary's, regenerated with an added f projector that was set by agreement with VASP."], "values": {"plasma_frequency_eV": 4.71, "rms_fermi_velocity_1e5_m_per_s": 4.72, "resistivity_times_mean_free_path_1e-16_ohm_m2": 11.6, "lowest_plasma_frequency_eV": 4.31, "highest_plasma_frequency_eV": 5.43, "resistivity_times_mean_free_path_along_best_axis_1e-16_ohm_m2": 9.89, "resistivity_times_mean_free_path_along_worst_axis_1e-16_ohm_m2": 12.7}, "structure": {"cell": {"a": 4.138, "c": 9.866}, "sites": [["Pr", "2a", 0, 0, 0], ["Ni", "4d", 0, 0.5, 0.25], ["Ge", "4e", 0, 0, 0.3659]], "relaxed_in": "r²SCAN", "starting_structure": "a measured one from the Crystallography Open Database"}, "ground_state": {"method": "r²SCAN", "program": "our DFT code", "energy_above_hull_meV_per_atom": 0, "magnetic_order_without_4f_moments": "none"}, "notes_on_the_results": {"notes": ["The plasma frequency is 4.31 eV in the ab plane and 5.43 along c, with a root mean square of 4.71. On their own k-mesh, these sums have 0.64 states per eV and atom at the Fermi level.", "The resistivity times λ is 12.7 × 10⁻¹⁶ Ω m² in the ab plane and 9.89 along c, with a harmonic mean of 11.6."]}, "run_times": {"this_property": ["Our DFT code, r²SCAN single point with band energies, 3 runs (5 atoms, 512 k-points): from 10 s (bands at 89 k-points) to 28 s (bands at 320 k-points) on 4 vCPUs (AMD EPYC), summing to 53 s.", "BoltzTraP2, band interpolation and Boltzmann transport, 2 runs (5 atoms, 4 bands): 9 s (89 irreducible k-points) and 10 s (264 irreducible k-points) on 4 vCPUs (AMD EPYC).", "Together these used 4.8 vCPU-minutes."]}}